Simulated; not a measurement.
{"series": "Reduction of M(V) with 1 × fluoride, at a net charge of 0, to M(IV), with no proton", "what_changes": "the element M", "about": "These values are gathered from the members' own records, and the series may have further members that aren't given here. A pair of members is compared in the methods that have both. The methods disagree on it if two put it in opposite orders, each by more than any stated margin, and it's otherwise too close to tell if one is within that margin. Signs are counted likewise. A percentage is null where the mean size is within the margin. Agreement between methods doesn't show that they're right.", "quantities": [{"quantity": "standard potential against the hydrogen electrode, in V, with 12 outer waters", "methods_and_checks": ["Single points in def2-TZVPD and SMD water, with any CCSD(T) in a local approximation (DLPNO) and near its basis limit, on B3LYP-D4's structures and vibrations of the lowest forms that a learned potential proposed, at 25 °C. Any CCSD(T) has ωB97M-V's outer waters. All methods share their arrangements, which scatter by about 6 kJ/mol a solute, so small differences between members may be chance. Against 76 potentials that were measured, or follow from measured constants, ωB97M-V's values with 12 outer waters were 0.20 V off on average (34% of their mean size), with a mean error of +0.12. The other methods' average misses were: PBE0-D3(BJ) 0.19, r²SCAN-D4 0.31, CCSD(T) 0.08 (on 12). Between like-charged cases that differ only in the ion or the ligand, the 104 changes were off by 35% of their measured mean size, and 96% of the 83 of 0.2 V or more had the right sign. Within one oxidation state, the 46 changes were off by 14% of their measured mean size, and 100% of the 35 of 0.2 V or more had the right sign. The check of ωB97M-V, whose marks were 0.3 V, 50% and 85%, was passed."], "members": [{"member": "V", "note": "[VOF(OH)₂] + H₂O + e⁻ ⇌ [VOF(OH)₂(H₂O)]⁻. Its record lists a doubt.", "ωB97M-V": 0.79, "PBE0-D3(BJ)": 0.58, "r²SCAN-D4": 0.11}, {"member": "Mo", "note": "[MoOF(OH)₂(H₂O)₂] + e⁻ ⇌ [MoF(OH)₄(H₂O)]⁻.", "ωB97M-V": -0.64, "PBE0-D3(BJ)": -0.68, "r²SCAN-D4": -0.92}, {"member": "W", "note": "[WOF(OH)₂(H₂O)₂] + e⁻ ⇌ [WF(OH)₄(H₂O)]⁻.", "ωB97M-V": -1.2, "PBE0-D3(BJ)": -1.23, "r²SCAN-D4": -1.41}], "agreement": {"margin": 0.05, "all methods": {"on_each_member's_sign": {"agree": 3, "disagree": 0}, "on_each_pair's_order": {"agree": 3, "disagree": 0}}, "PBE0-D3(BJ) against ωB97M-V": {"on_each_member's_sign": {"agree": 3, "disagree": 0}, "on_each_pair's_order": {"agree": 3, "disagree": 0}, "mean_difference": -0.0933, "mean_absolute_difference_as_percent_of_the_mean_size": 10.6, "mean_absolute_difference_in_changes_between_members_as_percent_of_their_mean_size": 9.0}, "r²SCAN-D4 against ωB97M-V": {"on_each_member's_sign": {"agree": 3, "disagree": 0}, "on_each_pair's_order": {"agree": 3, "disagree": 0}, "mean_difference": -0.39, "mean_absolute_difference_as_percent_of_the_mean_size": 44.5, "mean_absolute_difference_in_changes_between_members_as_percent_of_their_mean_size": 23.6}}}, {"quantity": "standard potential against the hydrogen electrode, in V, with no outer waters", "methods_and_checks": ["Single points in def2-TZVPD and SMD water, with any CCSD(T) in a local approximation (DLPNO) and near its basis limit, on B3LYP-D4's structures and vibrations of the lowest forms that a learned potential proposed, at 25 °C. Each species' form was chosen by ωB97M-V, allowing for outer waters, and so needn't be its lowest without them, or in another method. Against 76 potentials that were measured, or follow from measured constants, ωB97M-V's values with no outer waters were 0.47 V off on average (83% of their mean size), with a mean error of +0.43. The other methods' average misses were: PBE0-D3(BJ) 0.36, r²SCAN-D4 0.27, LC-ωPBE-D3(BJ) 0.44, CCSD(T) 0.29 (on 12). Between like-charged cases that differ only in the ion or the ligand, the 104 changes were off by 29% of their measured mean size, and 99% of the 83 of 0.2 V or more had the right sign. Within one oxidation state, the 46 changes were off by 18% of their measured mean size, and 100% of the 35 of 0.2 V or more had the right sign. The check of ωB97M-V, whose marks were 0.3 V, 50% and 85%, was missed."], "members": [{"member": "V", "note": "[VOF(OH)₂] + H₂O + e⁻ ⇌ [VOF(OH)₂(H₂O)]⁻. Its record lists a doubt.", "ωB97M-V": 0.56, "PBE0-D3(BJ)": 0.21, "r²SCAN-D4": -0.21, "LC-ωPBE-D3(BJ)": 0.33}, {"member": "Mo", "note": "[MoOF(OH)₂(H₂O)₂] + e⁻ ⇌ [MoF(OH)₄(H₂O)]⁻.", "ωB97M-V": -0.6, "PBE0-D3(BJ)": -0.85, "r²SCAN-D4": -1.06, "LC-ωPBE-D3(BJ)": -0.71}, {"member": "W", "note": "[WOF(OH)₂(H₂O)₂] + e⁻ ⇌ [WF(OH)₄(H₂O)]⁻.", "ωB97M-V": -1.15, "PBE0-D3(BJ)": -1.38, "r²SCAN-D4": -1.54, "LC-ωPBE-D3(BJ)": -1.26}], "agreement": {"margin": 0.05, "all methods": {"on_each_member's_sign": {"agree": 2, "disagree": 1}, "on_each_pair's_order": {"agree": 3, "disagree": 0}}, "PBE0-D3(BJ) against ωB97M-V": {"on_each_member's_sign": {"agree": 3, "disagree": 0}, "on_each_pair's_order": {"agree": 3, "disagree": 0}, "mean_difference": -0.277, "mean_absolute_difference_as_percent_of_the_mean_size": 35.9, "mean_absolute_difference_in_changes_between_members_as_percent_of_their_mean_size": 7.0}, "r²SCAN-D4 against ωB97M-V": {"on_each_member's_sign": {"agree": 2, "disagree": 1}, "on_each_pair's_order": {"agree": 3, "disagree": 0}, "mean_difference": -0.54, "mean_absolute_difference_as_percent_of_the_mean_size": 70.1, "mean_absolute_difference_in_changes_between_members_as_percent_of_their_mean_size": 22.2}, "LC-ωPBE-D3(BJ) against ωB97M-V": {"on_each_member's_sign": {"agree": 3, "disagree": 0}, "on_each_pair's_order": {"agree": 3, "disagree": 0}, "mean_difference": -0.15, "mean_absolute_difference_as_percent_of_the_mean_size": 19.5, "mean_absolute_difference_in_changes_between_members_as_percent_of_their_mean_size": 7.0}}}]}